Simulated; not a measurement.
{"formula": "Ca3BN3", "space_group": "P4/mmm", "property": "point defect", "of": {"defect": "N on B's site"}, "method": {"name": "r²SCAN supercell at one k-point, searched from several starting structures in PBEsol, relaxed in VASP, given its energies by single points in our DFT code, corrected for its size, and set against HSE06's band edges", "program": "VASP 6.6.1 for the supercells' structures, with our DFT code for their energies, our DFT code for the band edges and the permittivity, and pydefect 0.10.1 for the correction", "known_error": "This sort of defect wasn't checked systematically, but donors' levels deeper than 0.1 eV were 0.4 eV from measured ones on average, and anion vacancies' 0.6 eV; formation energies were 0.5 eV off for Schottky and Frenkel pairs, nearly all in halides, and a like calculation of neutral oxygen vacancies was 0.8 eV off. All those tests but the oxygen vacancies' had VASP's energies for the supercells, and not our DFT code's. The cells weren't relaxed again in our DFT code, which would usually change the energies only slightly. A capture's relaxation and emission peak are more sensitive to that."}, "notes": ["Charges from +2 to −2 were calculated, in a supercell of 56 atoms whose images lie 10.0 Å apart. There, at one mean-value k-point, away from Γ, VASP relaxed 13 defect structures with PBEsol, and then, with r²SCAN, the best at each charge that the defect held. A relaxation stops, often at its first step in the second functional, once it is predicted to gain under 4 meV more in the first or 8 meV in the second, and that gain is counted. One that runs out of steps may have up to 50 meV left. The size correction (after Kumagai and Oba) uses a static permittivity of 14.7 to 16.2 by axis.", "N₂ is taken as no richer than at 1000 K and 1 bar, and all else is at 0 K.", "Only the nearest neighbours are listed, so longer bonds may be left out."], "caution": "Some of these results are doubtful; see the notes after them.", "values": {"host_band_gap_eV": 1.33, "stable_charges": [0, -1], "further_charges_may_be_stable": true, "transition_levels": [{"charges": "0/-1", "above_valence_band_eV": 1.12, "below_conduction_band_eV": 0.2}], "formation_energy_with_fermi_level_at_valence_band_top_eV": {"0": 1.74, "-1": 2.87, "-2": 4.48}, "formation_energy_with_fermi_level_in_mid_gap_eV": 1.74, "growth_for_these_energies": {"favours_the_defect": "most", "chemical_potentials_from_elements_at_0_K_eV": {"N": -1.03, "B": -3.09}, "in_equilibrium_with": ["N₂ gas at 1000 K and 1 bar", "solid Ca₃N₂ from the Materials Project"]}, "opposite_growth": {"chemical_potentials_from_elements_at_0_K_eV": {"N": -2.75, "B": -0.61}, "in_equilibrium_with": ["elemental Ca", "solid Ca₃B₂N₄ from the Materials Project"], "adds_to_formation_energy_eV": 4.2}, "unpaired_electrons": {"0": 0, "-1": 1}, "capture_of_a_carrier": {"charge_before": -1, "captures": "hole", "zero_phonon_line_eV": 1.12, "relaxation_energy_eV": null, "mean_phonon_energy_meV": null, "huang_rhys_factor": null, "classical_barrier_to_nonradiative_capture_eV": null, "emission_peak_if_radiative_eV": null, "emission_width_at_300_K_eV": null}}, "structure": {"cell": {"a": 3.548, "c": 8.108}, "sites": [["Ca", "1a", 0, 0, 0], ["Ca", "2h", 0.5, 0.5, 0.2771], ["B", "1b", 0, 0, 0.5], ["N", "1c", 0.5, 0.5, 0], ["N", "2g", 0, 0, 0.334]], "relaxed_in": "r²SCAN", "starting_structure": "a measured one from the Crystallography Open Database"}, "ground_state": {"method": "r²SCAN", "program": "our DFT code", "energy_above_hull_meV_per_atom": 0, "magnetic_order": "none"}, "notes_on_the_results": {"notes": ["Aligned by the mean electrostatic potential, HSE06's valence-band top lies 0.38 eV below r²SCAN's, and its conduction-band bottom 0.08 eV above r²SCAN's, whose gap is 0.87 eV with the supercell's settings. Unless it is said below, a deep level stays put while those edges move, so its depth changes by that edge's shift.", "The formation energies and levels are from single points in our DFT code with r²SCAN, at the same k-point, on the structures that VASP relaxed: the perfect cell's and the defect's at charges of 0, −1 and −2. The elements' energies are our DFT code's too, as the chemical potentials are. The structures, the spins, the orbitals that decide which states count and the relaxation that follows a capture are VASP's. So are r²SCAN's own gap and band edges above.", "At a charge of 0, it has 2 N at 1.32 Å, where B had 2 N at 1.35 Å, and lies 0.6 Å off the site. At a charge of −1, with one unpaired electron and 46% of the atoms' spin on one N, it has 2 N at 1.41 Å, where B had 2 N at 1.35 Å, and lies 0.6 Å off the site.", "At a charge of −1 the defect can capture a hole from the valence-band top, which frees 1.12 eV. The energy that the atoms then give to phonons is uncertain, since before they move the captured carrier may lie partly in a band, so it isn't given, and nor is what follows from it. Any error in HSE06's gap passes into these energies.", "By a count of its electrons it could be a donor, but no run at a positive charge gave a state that is counted. r²SCAN's valence band lies above HSE06's, and may cover a donor level. So any level near that band may be wrong, and a positive charge may be stable.", "The remaining notes are on the crystal's structure and ground state.", "At its size, the gap in r²SCAN is typically 20 to 40% too narrow, by our tests, and can be under half the real one."]}, "run_times": {"this_property": ["Our DFT code, r²SCAN single point, 5 runs: from 6 s (7 atoms, 100 k-points) to 35 s (56 atoms, 1 k-point, spin-polarised, charged cell) on 4 vCPUs, summing to 95 s.", "Our DFT code, HSE06 single point (7 atoms, 144 k-points): 15 s on 16 vCPUs (AMD EPYC).", "Our DFT code, r²SCAN single point with band energies (7 atoms, 216 k-points, bands at 4 k-points): 6 s on 4 vCPUs (AMD EPYC).", "Our DFT code, r²SCAN DFPT Γ-point phonons, permittivity and Born charges with their ground state (7 atoms, 216 k-points, further k-points of its own for the field's response): 26 s on 16 vCPUs (AMD EPYC).", "pydefect, finite-size charge corrections, 13 runs: 2 to 3 s each on 4 vCPUs (AMD EPYC), summing to 36 s.", "Its runs, timed or not, include those on the perfect crystal, and any on an element, but not those behind its hull of competing phases."]}}